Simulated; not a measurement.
{"formula": "V4CrRu", "space_group": "Cmmm", "property": "Mössbauer parameters", "of": {"nucleus": "99Ru"}, "method": {"name": "r²SCAN", "program": "dft", "known_error": "In our tests its isomer shifts missed 11 measured ones by 0.06 mm/s on average, of a range of 1.9."}, "notes": ["The parameters are for atoms at rest. Velocities are for the γ ray of 89.4 keV. The coupling is eQVzz, for the excited level's tabulated quadrupole moment Q of +231 mb (Stone, IAEA, INDC(NDS)-0833, 2021).", "The isomer shift is against Ru metal, from the density at the nucleus by a straight line that is fitted to the measured shifts of 11 sites. Four of those are complex ions, which we calculated in salts of our own choice. We haven't compared this nucleus's calculated couplings with measured ones.", "Where the asymmetry is near 1, the signs and Vzz's axis say little.", "The remaining notes are on the crystal's structure and ground state.", "r²SCAN puts the magnetic metals Cr, Fe and Co too low in energy beside many of their compounds, so one that has been made can seem unstable, most of all where that element is among its competing phases."], "structure": {"cell": {"a": 4.16, "b": 8.919, "c": 4.156}, "sites": [["V", "4i", 0, 0.3346, 0], ["V", "4j", 0, 0.1629, 0.5], ["Cr", "2a", 0, 0, 0], ["Ru", "2c", 0.5, 0, 0.5]], "relaxed_in": "r²SCAN", "starting_structure": "a calculated one from the Alexandria database"}, "values": {"sites": {"Ru": {"isomer_shift_mm_per_s": 0.31, "quadrupole_coupling_mm_per_s": 0.09, "Vzz_1e21_V_per_m2": 1.15, "asymmetry": 0.99}}}, "ground_state": {"method": "r²SCAN", "program": "dft", "energy_above_hull_meV_per_atom": 18, "magnetic_order": "none"}, "notes_on_the_results": {"notes": ["At Ru the asymmetry is so near 1 that the quadrupole coupling and Vzz have no sign.", "By Löwdin's projections, Ru's d orbitals hold 7.33 electrons, and dxy + dx²−y² − (dxz + dyz)/2 − dz² is −0.02, with z along the axis of Vzz. These counts move charge from anions to cations, so they compare only between sites with like neighbours, and to about 0.03 electron. A positive imbalance makes Vzz more positive, but uneven p orbitals, which aren't counted, often outweigh it."]}, "run_times": {"this_property": ["r²SCAN single point with electric field gradients (6 atoms, 4,860 k-points): 19 s on 16 vCPUs (AMD EPYC).", "r²SCAN single point with electric field gradients (6 atoms, 2,352 k-points): 45 s on 4 vCPUs (AMD EPYC).", "r²SCAN single point (6 atoms, 1,152 k-points): 32 s on 4 vCPUs (AMD EPYC).", "Together these used 10 vCPU-minutes."]}}